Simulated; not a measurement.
{"formula": "Co2GeO3", "space_group": "P-1", "property": "magnetic ordering temperature, exchange couplings and magnons", "method": {"name": "r²SCAN linear response, with a classical Monte Carlo", "program": "The DFT code and UppASD 6.0.2"}, "notes": ["The spins are turned slightly, with all the electrons free to relax, and the energy is mapped on E = −Σ J e·e over pairs of unit vectors, so a positive J favours parallel spins.", "The magnons are from linear spin-wave theory without anisotropy.", "The response leaves out the U with which the crystal was relaxed.", "The Curie–Weiss temperature is much rougher than an ordering temperature, and can have the wrong sign where couplings compete.", "A coupling's neighbours are the number of such pairs that an atom of its first site has, on average.", "With the same couplings, quantum spins S would have mean-field and Curie–Weiss temperatures (S + 1)/S times as large as these classical ones.", "An element's sites are numbered as they come in the structure.", "The remaining notes are on the crystal's structure and ground state.", "In our tests on oxides, the gap in r²SCAN with a U missed measured ones by 0.5 eV on average, and was about as often too wide as too narrow.", "r²SCAN+U can choose the wrong magnetic order, or give one to a crystal that really has none."], "caution": "The crystal's structure or ground state is in some doubt; see the notes after the results.", "values": {"neel_temperature_K": 104, "mean_field_temperature_K": 186, "curie_weiss_temperature_K": -68, "model_keeps_the_order": true, "magnon_bandwidth_meV": 49, "fastest_magnon_speed_km_per_s": 11, "slowest_magnon_speed_km_per_s": 3.2, "mean_spins_with_what_they_induce_μB": {"Co1": 2.91, "Co2": 2.91}, "chief_couplings": [{"pair": "Co2–Co2", "distance_Å": 2.88, "neighbours": 1, "spins": "parallel", "J_meV": 9.3}, {"pair": "Co2–Co2", "distance_Å": 3.12, "neighbours": 1, "spins": "parallel", "J_meV": 2.5}, {"pair": "Co1–Co2", "distance_Å": 2.95, "neighbours": 1, "spins": "parallel", "J_meV": 14.0}, {"pair": "Co1–Co2", "distance_Å": 3.04, "neighbours": 1, "spins": "opposed", "J_meV": 1.5}, {"pair": "Co1–Co2", "distance_Å": 3.06, "neighbours": 1, "spins": "opposed", "J_meV": 2.1}, {"pair": "Co1–Co2", "distance_Å": 3.77, "neighbours": 1, "spins": "opposed", "J_meV": -15.6}, {"pair": "Co1–Co2", "distance_Å": 3.95, "neighbours": 1, "spins": "opposed", "J_meV": -10.8}, {"pair": "Co1–Co1", "distance_Å": 2.98, "neighbours": 1, "spins": "opposed", "J_meV": 4.8}, {"pair": "Co1–Co1", "distance_Å": 5.21, "neighbours": 1, "spins": "opposed", "J_meV": -7.3}, {"pair": "Co1–Co1", "distance_Å": 5.54, "neighbours": 1, "spins": "opposed", "J_meV": -7.7}]}, "structure": {"cell": {"a": 5.024, "b": 5.338, "c": 6.082, "alpha": 90.89, "beta": 92.87, "gamma": 113.14}, "sites": [["Co", "2i", 0.0222, 0.3579, 0.2044], ["Co", "2i", 0.2265, 0.9274, 0.3757], ["Ge", "2i", 0.3891, 0.3154, 0.7594], ["O", "2i", 0.0423, 0.2849, 0.8819], ["O", "2i", 0.1794, 0.2737, 0.4857], ["O", "2i", 0.3607, 0.9505, 0.718]], "relaxed_in": "r²SCAN+U (U = 2.3 eV on Co)", "starting_structure": "a calculated one from the Alexandria database"}, "ground_state": {"method": "r²SCAN+U", "program": "dft", "energy_above_hull_meV_per_atom": 261, "magnetic_order": "antiferromagnetic"}, "notes_on_the_results": {"notes": ["In this calculation it is an insulator.", "All of one atom's couplings add up to: Co1 +43.1, Co2 +52.4 meV. In such a sum each counts as positive where it favours this order. The model fades them out between 7 and 14 Å, and each sum is of the faded ones, though the chief couplings are given whole. In the model, parallel spins lie 33 meV per spin above this order, with the structure held.", "In the model this order is stable against every small turn, so no spiral, canting or other order lies lower.", "The response is on a k-mesh of 72 points, with a smearing of 0.05 eV.", "The remaining notes are on the crystal's structure and ground state.", "The crystal's relaxation began in space group C2/c with 12 atoms in the primitive cell, and didn't keep that symmetry.", "The lowest calculated mixture of competing phases rests on the fitted energy of Co, with which that metal's compounds are usually off by 0.1 eV for each of its atoms, and seldom by over 0.3. Alloys and other metal-rich compounds of Co are left out in r²SCAN+U, and one of them might lower the mixture."]}, "run_times": {"this_property": ["r²SCAN single point (24 atoms, 48 k-points, spin-polarised, light settings): 38 s on 16 vCPUs (AMD EPYC).", "r²SCAN single point with exchange couplings (24 atoms, 72 k-points, spin-polarised): 6.8 min on 16 vCPUs (Intel Xeon).", "UppASD, classical Heisenberg Monte Carlo temperature scan with the model's ground state and spin waves (8 spins and 1,238 couplings per cell, supercells of some thousands of spins): 3.4 min on 2 vCPUs (AMD EPYC).", "Together these used 2.1 vCPU-hours."]}}